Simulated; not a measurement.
{"formula": "NbS2", "space_group": "R3m", "property": "altermagnetism and spin splitting", "method": {"name": "r²SCAN+rVV10", "program": "dft", "known_error": "Its classing of a given order agreed with a second analysis for all 137 antiferromagnets in our tests, so it is as sure as the calculated order and structure."}, "notes": ["These values belong to the calculated collinear order, which may well not be the real one, and another order would have others.", "The remaining notes are on the crystal's structure and ground state.", "r²SCAN+rVV10 can choose the wrong magnetic order, or give one to a crystal that really has none."], "caution": "The crystal's structure or ground state is in some doubt; see the notes after the results.", "values": {"is_altermagnet": false, "largest_spin_moment_within_a_sphere_μB": 0.43}, "structure": {"cell": {"a": 3.34, "c": 18.384}, "sites": [["Nb", "3a", 0, 0, 0], ["S", "3a", 0, 0, 0.2487], ["S", "3a", 0, 0, 0.4183]], "relaxed_in": "r²SCAN+rVV10", "starting_structure": "a calculated one from the Materials Project"}, "ground_state": {"method": "r²SCAN+rVV10", "program": "dft", "energy_above_hull_meV_per_atom": 0, "magnetic_order": "antiferromagnetic"}, "notes_on_the_results": {"notes": ["In the calculated order, spins are parallel out to 3.34 Å, and opposed in all of the Nb–Nb pairs at 5.79 Å and in none at 6.42 Å. The real crystal's pattern can be another.", "It isn't an altermagnet, since a translation takes one spin's atoms to the other's, which makes the two spins' bands the same at every k-point. None of the orders that were searched is one.", "The remaining notes are on the crystal's structure and ground state.", "In its magnetic order, a distortion shifts atoms by up to 0.01 Å, which is averaged out in the structure that is given.", "Calculated moments can open a gap as narrow as this crystal's in one that is really a metal, as r²SCAN's do in TaSe₂, though a real gap may also be wider."]}}